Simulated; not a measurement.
{"formula": "Ba3Co2RuO9", "space_group": "Cm", "property": "magnetic ground state among collinear orders", "method": {"name": "r²SCAN+U (U = 2.3 eV on Co)", "program": "dft", "known_error": "On oxides and halides with a U in our tests, it told rightly whether a magnet has a net moment or is an antiferromagnet in 158 of 184, missed measured ordered moments by 0.3 μB on average, and gave an order to 10 of 11 that really have none. Its competing phases and elements may have used one too. Put on one zero, their energies agreed within 0.13 meV per atom in nine of ten, but about one magnetic run in fifty ended in another state."}, "notes": ["The moments are spins alone, and a site's is that within a sphere whose radius is about 0.4 of its atom's shortest bond. That holds only a third to three quarters of a 4d or 5d ion's spin.", "A label such as Co1 counts that element's sites, in the structure's order.", "With a U, an order of the d orbitals can distort a crystal far more than it really does."], "caution": "Some of these results are doubtful; see the notes after them.", "values": {"magnetic_order": "antiferromagnetic", "kind_of_order_is_decided_in_this_method": true, "net_moment_μB_per_formula_unit": 0.0, "site_moments_μB": {"Co1": [0.88, -0.88], "Ru": [1.43, -1.43], "O3": [0.05, -0.05], "O2": [0.22, -0.22], "O6": [0.22, -0.22], "O1": [0.1, -0.1], "O5": [0.03, -0.03]}, "list_of_orders": [{"order": "spins opposed in all of the Co–Ru pairs at 2.57 Å, all at 5.57 Å and none at 5.59 Å", "energy_meV_per_magnetic_atom": -10.8}, {"order": "spins opposed in all of the Co–Ru pairs at 2.57 Å, half at 5.57 Å and none at 5.59 Å", "energy_meV_per_magnetic_atom": -7.8}, {"order": "the ground state's order (spins opposed in all of the Co–Ru pairs at 2.57 Å, half at 5.57 Å and all at 5.59 Å)", "energy_meV_per_magnetic_atom": -7.2}, {"order": "spins opposed in all of the Co–Ru pairs at 2.57 Å, none at 5.57 Å and all at 5.59 Å", "energy_meV_per_magnetic_atom": -3.8}, {"order": "spins opposed in all of the Co–Ru pairs at 2.57 Å, all at 5.57 Å and all at 5.59 Å", "energy_meV_per_magnetic_atom": 0}]}, "structure": {"cell": {"a": 9.864, "b": 5.681, "c": 7.787, "beta": 114.71}, "sites": [["Ba", "2a", 0, 0, 0], ["Ba", "2a", 0.2104, 0, 0.6295], ["Ba", "2a", 0.4349, 0, 0.2996], ["Co", "2a", 0.7212, 0, 0.1603], ["Co", "2a", 0.8366, 0, 0.5038], ["Ru", "2a", 0.5985, 0, 0.7969], ["O", "2a", 0.5134, 0, 0.9864], ["O", "2a", 0.7202, 0, 0.6573], ["O", "2a", 0.9253, 0, 0.3304], ["O", "4b", 0.2055, 0.2819, 0.3276], ["O", "4b", 0.2375, 0.279, 0.9891], ["O", "4b", 0.4702, 0.2518, 0.6581]], "relaxed_in": "r²SCAN+U (U = 2.3 eV on Co)", "starting_structure": "a guess, made by putting other elements into another crystal's structure, and relaxing or resizing it with learned potentials"}, "ground_state": {"method": "r²SCAN+U", "program": "dft", "energy_above_hull_meV_per_atom": 10}, "notes_on_the_results": {"notes": ["By their coarse meshes of k-points, the list's energies can be several meV off.", "The crystal's structure is within 0.1 Å of space group R3m.", "The crystal's relaxation began in space group R3m with 15 atoms in the primitive cell, and didn't keep that symmetry.", "Spins are opposed in all of the Co1–Ru pairs at 2.57 Å. The spins form alternating (1 −1 2) layers, 2.6 Å apart.", "This is the lowest state found from 19 collinear starts. The list's distances and energies, per magnetic atom, are from rougher runs with fewer k-points, on the structure to which parallel spins first relaxed. With the two compared states relaxed and with the full k-points, this state lies 34 meV per magnetic atom below parallel spins. The order that is lowest in the list ends 1.0 meV per magnetic atom above this one. It seems to lack the change of structure that this one has. So that difference may be no coupling of the spins, and the pattern of the opposed spins is in doubt. The list leaves out further states, from +7.2 up. The atoms that count as magnetic here are half of the Co and all of the Ru.", "This order ends lower than in the list, after a relaxation that shifts atoms by up to 0.06 Å.", "Parallel spins gain 124 meV per magnetic atom when they are relaxed from this order's own structure. The comparison of the orders is with that state.", "The electrons with a U may settle in several states, and this is the lowest that a search found in this cell. The orbitals with a U have less symmetry than the starting structure, and the atoms were free to follow. A run that starts from free atoms' orbitals, with high parallel spins, ends instead in another insulating state. That lies 12 meV per atom above the lowest state that a search of the orbitals finds, with both on a starting guess that a learned potential had relaxed and DFT hadn't.", "The crystal has moments on Ru, which has no U, and in our tests on such compounds the gap in r²SCAN+U was typically a third of HSE06's.", "The ground state leaves out spin–orbit coupling, which is strong on Ru, and can change or remove the moments, and with them the order and any gap."]}}